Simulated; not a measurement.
{"formula": "Li2CaPuS4", "space_group": "I-4m2", "property": "orbital make-up of the electronic states", "method": {"name": "r²SCAN, with Löwdin's projections of the states", "program": "our DFT code", "known_error": "In our tests on 61 crystals, our DFT code and VASP agreed within 0.05 eV on a centre and 1 point on a share nine times in ten, but another choice of orbitals often changes a share by 10 to 60% of itself, and typically moves a centre by 0.1 eV, or by 0.3 for an early metal's d and 0.7 for a metal's p."}, "notes": ["Our DFT code projects the states on free atoms' orbitals, made orthogonal by Löwdin's method, and our own script averages over energy, so counts and shares are approximate.", "A shell's centre is the mean energy of the middle 80% of its filled states, over all its element's atoms, and its marks are the means around their 10% and 90% points. Its count includes its share of the bonds, so a formally empty shell has one too.", "Energies are from the valence-band top, and states are counted down to −12 eV, or −17 for Pu 6d and S 3p. A shell may have gaps between its marks, so its centre is a mean and needn't be a level. Weight in a distant band can pull a mark far out, and the centre too.", "In reality the 5f states of Pu are much changed by spin–orbit coupling and by correlation, which are left out, so their figures are only a rough guide.", "The shares of the highest filled and the lowest empty state are means over any states that are degenerate with them. Those within 0.3 eV can differ, since a flatter band nearby can outweigh that state.", "The rest of the states lies in shells that aren't named, such as most elements' outer s, or in no orbital, as between the atoms. Most metals' empty p shells aren't projected on, so their neighbours' counts and shares take in part of that weight.", "The empty d shell of Ca is projected on for the shares, and not for the counts.", "The d shells of Ca and Pu are wide enough to take in part of the neighbours' states, so their weight in the filled states can be too high.", "The remaining notes are on the crystal's structure and ground state.", "A partly filled 5f shell has several states in r²SCAN, and a calculation can end in one that is up to 0.1 eV per atom above the lowest, with another gap and another ranking of the magnetic orders.", "r²SCAN puts the filled 5f levels of plutonium too high and the empty ones too low, so the real gap may be much wider than r²SCAN's.", "With spin–orbit coupling a gap in r²SCAN is usually too narrow, so it needn't be nearer the real one than the gap without.", "r²SCAN can choose the wrong magnetic order, or give one to a crystal that really has none."], "caution": "The crystal's structure or ground state is in some doubt; see the notes after the results.", "structure": {"cell": {"a": 5.475, "c": 11.168}, "sites": [["Li", "2a", 0, 0, 0], ["Li", "2c", 0, 0.5, 0.25], ["Ca", "2b", 0, 0, 0.5], ["Pu", "2d", 0, 0.5, 0.75], ["S", "4e", 0, 0, 0.2478], ["S", "4f", 0, 0.5, 0.5148]], "relaxed_in": "r²SCAN", "starting_structure": "a calculated one from the Alexandria database"}, "values": {"filled_shells": {"Pu 6d": {"electrons_per_atom": 2.5, "centre_eV": null, "lower_mark_eV": null, "upper_mark_eV": -1.5}, "Pu 5f": {"electrons_per_atom": 5.1, "centre_eV": -1.15, "lower_mark_eV": -2.1, "upper_mark_eV": -0.2}, "S 3p": {"electrons_per_atom": 4.9, "centre_eV": -1.73, "lower_mark_eV": -3.0, "upper_mark_eV": -0.5}}, "shares_within_0.3_eV_of_the_valence_band_top_percent": {"S 3p": 49, "Pu 5f": 47, "Ca 3d": 1, "Pu 6d": 1, "the rest": 2}, "shares_within_0.3_eV_of_the_conduction_band_bottom_percent": {"Pu 5f": 78, "S 3p": 17, "Ca 3d": 1, "Pu 6d": 1, "the rest": 3}, "shares_of_the_highest_filled_state_percent": {"S 3p": 82, "Pu 5f": 16, "Pu 6d": 1, "the rest": 1}, "shares_of_the_lowest_empty_state_percent": {"Pu 5f": 78, "S 3p": 17, "Ca 3d": 2, "the rest": 3}}, "ground_state": {"method": "r²SCAN", "program": "our DFT code", "energy_above_hull_meV_per_atom": 30, "magnetic_order": "antiferromagnetic", "kind_of_order_is_decided_in_this_method": false}, "notes_on_the_results": {"notes": ["Part of Pu 6d lies far down, among the s bands, which pull its lower mark down to −11.6 eV, and can pull its centre too, which comes out at −4.29 eV, so neither is given as a value.", "The remaining notes are on the crystal's structure and ground state.", "The ground state's moments on plutonium are the spins alone, without the orbital moments that spin–orbit coupling brings. The real moments on plutonium, and their order, may be quite different, or they may vanish.", "In its magnetic order, a distortion strains the crystal by up to 0.4%, which is averaged out in the structure that is given.", "Its orders lie further apart than couplings of spins could put them, mostly by their fillings of the 5f orbitals, so the order is in doubt."]}, "run_times": {"this_property": ["Our DFT code, r²SCAN single point with density of states, 2 runs (16 atoms, 100 k-points, 567-point k-mesh for the density of states, spin-polarised): 69 s to 1.8 min each on 16 vCPUs (Intel Xeon).", "Of these, the runs added for the analysis of the shells (methods run: r²SCAN) used 18 vCPU-minutes.", "Of these, the runs added for the analysis of the band edges (methods run: r²SCAN) used 29 vCPU-minutes.", "A calculation may also rest on runs that weren't added for it."]}}